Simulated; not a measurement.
{"formula": "NaBr", "space_group": "Fm-3m", "property": "the elastic constants, and the bulk, shear and Young's moduli", "method": {"name": "small strains, starting from the crystal as relaxed in r²SCAN+rVV10", "program": "our DFT code", "run_in": "r²SCAN+rVV10", "as_run": ["Our DFT code strained the relaxed crystal, in r²SCAN+rVV10."], "in_general": "The cell is strained slightly along each independent direction, its atoms are relaxed, and the elastic constants are read from the stresses, in the ground state's own method and magnetic order. The moduli are Hill's means for a dense polycrystal at 0 K. They say how a perfect crystal gives at first, and nothing of when it yields or breaks. Our DFT code, VASP or ABINIT gives the forces and stresses, and our own scripts fit the constants to them. Outside our DFT code they also relax the atoms, and they correct VASP's stress for its cutoff."}, "notes": ["Our DFT code strained the relaxed crystal, in r²SCAN+rVV10."], "values": {"bulk_modulus_in_GPa": 24, "shear_modulus_in_GPa": 15, "Young's_modulus_in_GPa": 36}, "structure": {"cell": {"a": 5.897}, "sites": [["Na", "4a", 0, 0, 0], ["Br", "4b", 0.5, 0.5, 0.5]], "relaxed_in": "r²SCAN+rVV10", "starting_structure": "a measured one from the Crystallography Open Database"}, "notes_on_the_results": {"notes": ["Elastic constants in GPa (atoms relaxed under strains of about 1%): C₁₁ = 53.6, C₁₂ = 9.7, C₄₄ = 11.0.", "A polycrystal, by Hill's mean: bulk modulus 24.4 GPa, shear modulus 14.6 GPa, Young's modulus 36.5 GPa, Poisson's ratio 0.25."]}, "run_times": {"this_calculation": ["Our DFT code, r²SCAN+rVV10 relaxation in a fixed cell for the elastic constants, 2 runs (2 atoms, 7×7×7 k-mesh, 1 step): 4 s each on 4 vCPUs (Intel Xeon)."]}}